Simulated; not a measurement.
{"formula": "HfCuGe", "space_group": "Pnma", "property": "electric field gradients and quadrupole couplings", "method": {"name": "r²SCAN", "program": "dft", "known_error": "In our tests on 74 crystals, 83 quadrupole couplings of various elements lay typically 10% from the measured ones, and within 25% four times in five, though small ones can be far off."}, "notes": ["The gradients are for atoms at rest. Vzz is the tensor's principal value of largest size. A coupling is the size of eQVzz/h, for the isotope's tabulated quadrupole moment Q (Stone, IAEA, INDC(NDS)-0833, 2021).", "Spin–orbit coupling is left out, which can move the gradients at and beside Hf. In our tests it moved some heavy elements' by next to nothing, and Bi's in Bi₂Se₃ by over half.", "The remaining notes are on the crystal's structure and ground state.", "A real form can lie above another if it is made at high pressure or temperature. DFT can also misrank two forms, as r²SCAN puts rutile above anatase, and hcp Co above bcc."], "caution": "Some of these results are doubtful; see the notes after them.", "values": {"sites": {"Hf": {"Vzz_1e21_V_per_m2": -9.79, "asymmetry": 0.56, "isotope": "177Hf", "quadrupole_coupling_size_MHz": 798, "highest_NQR_line_MHz": 165}, "Cu": {"Vzz_1e21_V_per_m2": 1.5, "asymmetry": 0.66, "Vzz_axis": "at 69° to its shortest bond (to Ge)", "isotope": "63Cu", "quadrupole_coupling_size_MHz": 7.98, "highest_NQR_line_MHz": 4.27}, "Ge": {"Vzz_1e21_V_per_m2": 7.54, "asymmetry": 0.22, "isotope": "73Ge", "quadrupole_coupling_size_MHz": 35.8, "highest_NQR_line_MHz": 5.94}}}, "structure": {"cell": {"a": 6.477, "b": 3.944, "c": 7.374}, "sites": [["Hf", "4c", 0.0113, 0.25, 0.1928], ["Cu", "4c", 0.1697, 0.25, 0.5776], ["Ge", "4c", 0.2776, 0.25, 0.8977]], "relaxed_in": "r²SCAN", "starting_structure": "a calculated one from the Materials Project"}, "ground_state": {"method": "r²SCAN", "program": "dft", "energy_above_hull_meV_per_atom": 16, "magnetic_order": "none"}, "notes_on_the_results": {"notes": ["By Löwdin's projections, Cu's d orbitals hold 9.67 electrons, and dxy + dx²−y² − (dxz + dyz)/2 − dz² is −0.01, with z along the axis of Vzz. These counts move charge from anions to cations, so they compare only between sites with like neighbours, and to about 0.03 electron. A positive imbalance makes Vzz more positive, but uneven p orbitals, which aren't counted, often outweigh it.", "At Hf and Ge, a coarser mesh of k-points may change the gradient by up to a quarter, or by 0.04 × 10²¹ V/m² where it is small.", "The remaining notes are on the crystal's structure and ground state.", "The crystal lies 16 meV per atom above another structure of this formula, one from the Materials Project in space group I4/mmm."]}, "run_times": {"this_property": ["r²SCAN single point with electric field gradients (12 atoms, 1,008 k-points): 25 s on 16 vCPUs (AMD EPYC).", "r²SCAN single point with electric field gradients (12 atoms, 450 k-points): 43 s on 4 vCPUs (AMD EPYC).", "r²SCAN single point (12 atoms, 450 k-points): 68 s on 4 vCPUs (AMD EPYC).", "Together these used 14 vCPU-minutes."]}}